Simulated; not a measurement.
{"formula": "NaYbCu2F8", "space_group": "I422", "property": "relaxed structure and formation energy", "method": {"name": "r²SCAN+U (U = 3 eV on Cu)", "program": "our DFT code", "known_error": "On oxides, oxysalts and halides of mono- and divalent Cu in our tests, each left out of the fit of its elements' energies, it missed measured formation enthalpies by 0.02 eV per atom on average."}, "notes": ["A learned potential took the relaxation's first steps, and DFT finished it. No distortion of lower symmetry was looked for, except any that an order of spins or orbitals brings, so the crystal may be unstable against one.", "The values with spin–orbit coupling rest on a further run, with no atom moved and the spins started along c. All the others leave it out. In our tests on six compounds, our DFT code and VASP differed by 0.01 eV per atom on average in the coupling's effect on the formation energy.", "The hull is built from a list of measured and predicted phases of these elements, in the same method. Most of those were relaxed by a learned potential and then loosely by DFT, which in a few left the potential's cell as it was.", "The energies of the metals with a U, and of O₂, F₂ and Cl₂, each have a shift that is fitted to measured formation enthalpies.", "The formation energy is relative to bcc Na, fcc Yb, Cu's fitted energy and F₂'s fitted energy.", "Our list of phases has no other structure of this formula, so none was compared.", "r²SCAN binds trivalent Yb too weakly, by about 0.6 eV for each Yb atom beyond its usual error, and divalent YbCl₂ by 0.4, in our tests against measurement. It also puts Yb's filled 4f levels too high, which narrows the gap of a compound of divalent Yb or closes it.", "Beside the open 4f shell of trivalent Ce, Eu or Yb, the gap in r²SCAN+U usually opens at the 4f levels, and was 4 to 8 times too narrow in our tests on five oxides.", "With spin–orbit coupling a gap in r²SCAN+U is usually too narrow, so it needn't be nearer the real one than the gap without.", "r²SCAN+U can choose the wrong magnetic order, or give one to a crystal that really has none."], "caution": "Some of these results are doubtful; see the notes after them.", "structure": {"cell": {"a": 5.313, "c": 10.193}, "sites": [["Na", "2a", 0, 0, 0], ["Yb", "2b", 0, 0, 0.5], ["Cu", "4d", 0, 0.5, 0.25], ["F", "16k", 0.1718, 0.3066, 0.6213]], "relaxed_in": "r²SCAN+U (U = 3 eV on Cu)", "before_relaxation": {"source": "a calculated one from the Alexandria database", "space_group": "I422", "cell": {"a": 5.467, "c": 10.299}, "sites": [["Na", "2a", 0, 0, 0], ["Yb", "2b", 0, 0, 0.5], ["Cu", "4d", 0, 0.5, 0.25], ["F", "16k", 0.1668, 0.3155, 0.6225]]}}, "values": {"formation_energy_eV_per_atom": -2.85, "energy_above_hull_meV_per_atom": 0, "band_gap_eV": 1.24, "gap_is_direct": false, "least_direct_gap_eV": 1.26, "density_g_per_cm3": 5.48, "volume_Å3_per_atom": 11.99, "magnetic_order": "ferrimagnetic", "kind_of_order_is_decided_in_this_method": true, "net_moment_μB_per_formula_unit": 1.0, "formation_energy_with_spin_orbit_eV_per_atom": -2.86, "band_gap_with_spin_orbit_eV": 0.9, "dimensions_of_bonding": 3, "is_polar": false, "nearest_neighbours_Å": {"Cu–F": 1.9, "Yb–F": 2.24, "Na–F": 2.37}, "neighbours": {"Na": "8 F at 2.37 Å", "Yb": "8 F at 2.24 Å", "Cu": "8 F (4 at 1.90 and 4 at 2.72 Å) [CuF₄ square]", "F": "2 Cu at 1.90 and 2.72 Å, 1 Yb at 2.24 Å and 1 Na at 2.37 Å"}, "shortest_distances_of_other_pairs_Å": {"Na–Cu": 3.68, "Yb–Cu": 3.68, "Na–Yb": 3.76, "Cu–Cu": 3.76}, "lowest_mixture_of_other_formulas": [{"formula": "CuF2", "space_group": "P2_1/c", "share_of_atoms": 0.5, "formation_energy_eV_per_atom": -1.878, "structure_is_from": "the Materials Project"}, {"formula": "NaYbF4", "space_group": "I4_1/amd", "share_of_atoms": 0.5, "formation_energy_eV_per_atom": -3.793, "structure_is_from": "the Materials Project"}], "energy_above_that_mixture_meV_per_atom": -14}, "notes_on_the_results": {"notes": ["Through its 8 F, Na shares edges with 4 Yb and 8 Cu. Through its 8 F, Yb shares edges with 4 Na and 8 Cu. Through its 8 F, Cu shares edges with 4 Na, 4 Yb and 4 Cu.", "The relaxed crystal is itself among the listed phases, one built by analogy with a form of NaErCu₂F₈.", "Occupations of the d shells' natural orbitals, out of 1 for each spin, with U = 3 eV on Cu: Cu, majority 1.00 × 2, 0.99 × 3 and minority 1.00 × 3, 0.98, 0.22.", "The electrons with a U may settle in several states, and this is the lowest that a search found in this cell.", "The band gap is indirect, from Γ to the zone-boundary point k = (0, 0, 1). Both edges of the gap belong to the majority spin. The least direct gap within one spin lies at a point near k = (0, 0, 0.5). Here k is in the reciprocal axes of the conventional cell."]}, "run_times": {"relaxation_and_ground_state": ["The learned potential PET-MAD, first guess at the structure, which DFT may not use (12 atoms): 13 s on 4 vCPUs (AMD EPYC).", "Our DFT code, r²SCAN+U single point, 19 runs: from 28 s (12 atoms, 4×4×4 k-mesh, spin-polarised, light settings) to 2.5 min (24 atoms, 32 k-points, spin-polarised, light settings) on 4 vCPUs (Intel Xeon), summing to 24 min.", "Our DFT code, r²SCAN+U single point (24 atoms, 128 k-points, spin-polarised): 62 s on 16 vCPUs (Intel Xeon).", "Our DFT code, r²SCAN+U search for the lowest filling of the orbitals, 2 runs (12 atoms, 16 k-points, spin-polarised, light settings): 22 to 63 s each on 4 vCPUs (Intel Xeon).", "Our DFT code, r²SCAN+U relaxation (12 atoms, 147 k-points, spin-polarised, 6 steps): 62 s on 16 vCPUs (Intel Xeon).", "Our DFT code, r²SCAN+U single point with band energies, 2 runs (12 atoms, 256 k-points, spin-polarised): 42 s (bands at 36 k-points) and 54 s (bands at 61 k-points) on 16 vCPUs (Intel Xeon).", "Our DFT code, r²SCAN+U single point with band energies (12 atoms, 75 k-points, bands at 15 k-points, spin-polarised): 84 s on 4 vCPUs (Intel Xeon).", "Our DFT code, r²SCAN+U+SOC single point with band energies, 2 runs (12 atoms, 75 k-points): 67 s (bands at 15 k-points) and 1.8 min (with a search for the band edges over many further k-points) on 16 vCPUs (Intel Xeon).", "Together these used 3.6 vCPU-hours."]}}